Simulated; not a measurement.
{"formula": "C12H10Br4", "space_group": "P-1", "property": "band gap under pressure", "method": {"name": "r²SCAN+rVV10, from cells of slightly less and more volume with the shape and atoms relaxed, at 0 K", "program": "dft", "known_error": "In our tests of r²SCAN on nine mostly stiff crystals without moments, the gap's dE/d ln V was on average 1.0 eV from the measured one and its dE/dP 7 meV per GPa, though a soft crystal's error per GPa can be many times that."}, "notes": ["Its molecules, chains or layers are only weakly bound to one another, so the modulus, and any slope per GPa, is rough.", "The remaining notes are on the crystal's structure and ground state.", "In a crystal of molecules, the gap in r²SCAN+rVV10 was typically 35 to 45% narrower than by G₀W₀ in our tests."], "caution": "Some of these results are doubtful; see the notes after them.", "structure": {"cell": {"a": 6.866, "b": 8.389, "c": 11.774, "alpha": 94.15, "beta": 91.83, "gamma": 110.83}, "sites": [["C", "2i", 0.0074, 0.2395, 0.0314], ["C", "2i", 0.0342, 0.87, 0.6187], ["C", "2i", 0.0358, 0.6972, 0.6544], ["C", "2i", 0.0577, 0.3399, 0.2319], ["C", "2i", 0.0476, 0.7842, 0.8569], ["C", "2i", 0.0858, 0.9942, 0.726], ["C", "2i", 0.1684, 0.3893, 0.0092], ["C", "2i", 0.2178, 0.488, 0.2096], ["C", "2i", 0.2138, 0.939, 0.8155], ["C", "2i", 0.2731, 0.5121, 0.0978], ["C", "2i", 0.2612, 0.7085, 0.6817], ["C", "2i", 0.377, 0.8745, 0.7609], ["H", "2i", 0.0411, 0.4065, 0.4115], ["H", "2i", 0.056, 0.007, 0.235], ["H", "2i", 0.0767, 0.8556, 0.0377], ["H", "2i", 0.1183, 0.1445, 0.4198], ["H", "2i", 0.1496, 0.9159, 0.5553], ["H", "2i", 0.2103, 0.4108, 0.9221], ["H", "2i", 0.2569, 0.5998, 0.7277], ["H", "2i", 0.2989, 0.5839, 0.2785], ["H", "2i", 0.2879, 0.0395, 0.8837], ["H", "2i", 0.3976, 0.6281, 0.0796], ["Br", "2i", 0.2014, 0.2363, 0.6887], ["Br", "2i", 0.4041, 0.674, 0.5458], ["Br", "2i", 0.4185, 0.944, 0.3143], ["Br", "2i", 0.4634, 0.1842, 0.117]], "relaxed_in": "r²SCAN+rVV10", "starting_structure": "a measured one from the Crystallography Open Database"}, "values": {"gap_slope_with_pressure_meV_per_GPa": -99.6, "gap_slope_with_log_volume_eV": 1.14, "least_direct_gap_slope_with_log_volume_eV": 0.29, "hydrostatic_bulk_modulus_GPa": 11.4}, "ground_state": {"method": "r²SCAN+rVV10", "program": "dft", "energy_above_hull_meV_per_atom": 149, "band_gap_eV": 3.65, "magnetic_order": "none"}, "notes_on_the_results": {"notes": ["With 2% less and more volume (steps of 0.02 in ln V), and the shape and atoms relaxed, the pressure changes by +0.25 and −0.21 GPa, which is a bulk modulus of 11.4 GPa. Each 1% of volume changes a by 0.32%, b by 0.34% and c by 0.40%, and the angles too.", "The r²SCAN+rVV10 gap changes by −23 meV when squeezed and by +22 meV when stretched, so dE/d ln V is 1.14 eV and dE/dP is −99.6 meV per GPa.", "The least direct gap changes by −6 meV when squeezed and by +6 meV when stretched, so its dE/d ln V is 0.29 eV and its dE/dP is −25.7 meV per GPa.", "A slope of under 1 eV in the volume is within the method's error, so even its sign is unsure."]}, "run_times": {"this_property": ["r²SCAN+rVV10 relaxation in a fixed cell, 11 runs (52 atoms, 80 k-points): from 42 s (1 step) to 3.8 min (8 steps) on 16 vCPUs (Intel Xeon), summing to 21 min.", "r²SCAN+rVV10 single point with band energies, 3 runs (52 atoms, 18 k-points, bands at 38 k-points): 19 to 27 s each on 16 vCPUs (Intel Xeon), summing to 70 s.", "Together these used 5.9 vCPU-hours."]}}